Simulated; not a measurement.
{"formula": "IrPd", "space_group": "Pmmn", "property": "orbital make-up of the electronic states", "method": {"name": "r²SCAN, with Löwdin's projections of the states", "program": "our DFT code", "known_error": "In our tests on 61 crystals, our DFT code and VASP agreed within 0.05 eV on a centre and 1 point on a share nine times in ten, but another choice of orbitals often changes a share by 10 to 60% of itself, and typically moves a centre by 0.1 eV, or by 0.3 for an early metal's d and 0.7 for a metal's p."}, "notes": ["Our DFT code projects the states on free atoms' orbitals, made orthogonal by Löwdin's method, and our own script averages over energy, so counts and shares are approximate.", "A shell's centre is the mean energy of the middle 80% of its filled states, over all its element's atoms, and its marks are the means around their 10% and 90% points. Its count includes its share of the bonds, so a formally empty shell has one too.", "Energies are from the Fermi level, and states are counted down to −12 eV. A shell may have gaps between its marks, so its centre is a mean and needn't be a level. Weight in a distant band can pull a mark far out, and the centre too.", "Densities of states are of both spins, and are converged to about 5%, except beside narrow peaks and in dips. Those at the Fermi level are averaged over about 0.1 eV, so beside a steep edge they take in its tail.", "The rest of the states lies in shells that aren't named, such as most elements' outer s, or in no orbital, as between the atoms. Most metals' empty p shells aren't projected on, so their neighbours' counts and shares take in part of that weight.", "These states are calculated without spin–orbit coupling, which would split Ir 5d."], "structure": {"origin_choice": 2, "cell": {"a": 2.743, "b": 3.842, "c": 5.503}, "sites": [["Ir", "2a", 0.25, 0.25, 0.1103], ["Pd", "2a", 0.25, 0.25, 0.6249]], "relaxed_in": "r²SCAN", "starting_structure": "a calculated one from the Alexandria database"}, "values": {"filled_shells": {"Ir 5d": {"electrons_per_atom": 7.8, "centre_eV": -3.63, "lower_mark_eV": -6.3, "upper_mark_eV": -0.7}, "Pd 4d": {"electrons_per_atom": 9.2, "centre_eV": -3.15, "lower_mark_eV": -5.6, "upper_mark_eV": -0.9}}, "states_at_the_fermi_level_per_eV_per_atom": 1.12, "mean_states_per_eV_per_atom_in_ranges_from_the_fermi_level": {"−1.5 to 0 eV": 1.18, "−0.3 to 0 eV": 1.19, "0 to 0.3 eV": 0.92, "0 to 1.5 eV": 0.8}, "shares_at_the_fermi_level_percent": {"Ir 5d": 56, "Pd 4d": 38, "the rest": 6}, "states_at_the_fermi_level_per_eV_per_atom_of_its_element": {"Ir 5d": 1.26, "Pd 4d": 0.85}}, "ground_state": {"method": "r²SCAN", "program": "our DFT code", "energy_above_hull_meV_per_atom": 81, "magnetic_order": "none"}, "notes_on_the_results": {"notes": ["Within 1.5 eV of the Fermi level the density of states, per eV and atom and averaged over about 0.1 eV, is highest (1.55) at +0.45 eV. Within 1.5 eV of the Fermi level it is lowest (0.26) at the upper end of that range."]}, "run_times": {"this_property": ["Our DFT code, r²SCAN single point with density of states (4 atoms, 819 k-points, 4,896-point k-mesh for the density of states): 59 s on 4 vCPUs (Intel Xeon)."]}}